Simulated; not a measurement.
{"formula": "Tl2TcBr5Cl", "space_group": "I4mm", "property": "refractive index and optical absorption", "method": {"name": "r²SCAN+rVV10 by independent particles, moved to HSE06's gap, without excitons, local fields, phonons or spin–orbit coupling", "program": "dft", "known_error": "We have no test on magnets, and in our tests on 54 other crystals with direct gaps over 1.2 eV, it missed the refractive index measured below the gap by 3% on average."}, "notes": ["In a magnet one shift for all transitions is crude, and those within an ion's own shell, which colour many such crystals, are missing. With Tl, spin–orbit coupling could lower the edge by anything from almost nothing to about 1.2 eV, and no value from this spectrum is corrected for that. If p, d or f levels of Tl form a band edge, spin–orbit coupling mixes them, which can brighten a weak or forbidden transition, though not one that parity forbids, and can shrink the spread between polarisations.", "Spin–orbit coupling, which is left out, may change the gap and this spectrum.", "The onsets share the error of HSE06's gap. In our one test on a magnet of a 4d or 5d metal HSE06's gap was about 2 eV wider than the measured one, and in 44 magnetic insulators of 3d metals it missed by 0.7 eV on average.", "The remaining notes are on the crystal's structure and ground state.", "Without a U, the gap in r²SCAN+rVV10 of a compound with moments on an open d shell can be several times too narrow.", "r²SCAN+rVV10 can choose the wrong magnetic order, or give one to a crystal that really has none."], "structure": {"cell": {"a": 7.239, "c": 9.978}, "sites": [["Tl", "4b", 0, 0.5, 0], ["Tc", "2a", 0, 0, 0.2525], ["Br", "2a", 0, 0, 0.0025], ["Br", "8c", 0.2451, 0.2451, 0.2505], ["Cl", "2a", 0, 0, 0.4886]], "relaxed_in": "r²SCAN+rVV10", "starting_structure": "a calculated one from the Alexandria database"}, "values": {"refractive_index_at_long_wavelengths": 2.3, "electronic_permittivity": 5.29, "refractive_index_at_589_nm": 2.49, "refractive_index_at_589_nm_by_polarisation": {"across c": 2.5, "along c": 2.48}, "birefringence_at_long_wavelengths": 0.013, "birefringence_at_589_nm": 0.017, "abbe_number": null, "onset_of_direct_absorption_at_1_per_μm_eV": 2.73, "onset_above_band_gap_eV": 0.28, "onset_of_direct_absorption_at_10_per_μm_eV": 2.86, "direct_absorption_at_589_nm_per_μm": 0, "efficiency_of_an_ideal_solar_cell_0.5_μm_thick_by_direct_absorption_percent": 8.5}, "ground_state": {"method": "r²SCAN+rVV10", "program": "dft", "energy_above_hull_meV_per_atom": 2, "magnetic_order": "antiferromagnetic"}, "notes_on_the_results": {"notes": ["Every transition is moved up by 0.76 eV, which makes the least direct gap 2.45 eV, as in HSE06. That is also its band gap.", "The transition across r²SCAN+rVV10's least direct gap is forbidden or nearly so: its Kane energy 2|p|²/m is under 0.01 eV. The first transition at that point whose mean Kane energy is 1 eV or more lies 1.84 eV higher.", "Some polarisation reaches 1 per μm at 2.67 eV, and at 2.76 eV all of them do, a spread of 0.09 eV. By axis, it is first reached at 2.67 eV across c and 2.76 eV along c.", "Up to 9 eV, the mean ε₂, smoothed by 0.1 eV, has peaks of 4.3 at 3.3 eV, 3.7 at 4.4 eV and 7.8 at 6.0 eV.", "The mean index rises by 0.2463 from 656 to 486 nm, for an Abbe number of 6.1, which doesn't count, since the crystal absorbs at or near those wavelengths.", "Sunlight (AM1.5G) offers 6.8 mA/cm² above the band gap of 2.45 eV, of which a film 500 nm thick on a mirror, with no reflection at its front, absorbs 4.3. With only the radiative loss of a perfect absorber with that gap, a film's efficiency would be 8.5%."]}, "run_times": {"this_property": ["HSE06 single point with band energies (18 atoms, 3×3×3 k-mesh, bands at 5 k-points, spin-polarised): 64 s on 16 vCPUs (Intel Xeon).", "r²SCAN+rVV10 single point with independent-particle optics (18 atoms, 72 k-points, 186 bands, k·p interpolation between the k-points, spin-polarised): 82 s on 16 vCPUs (Intel Xeon).", "r²SCAN+rVV10 single point with independent-particle optics (18 atoms, 72 k-points, 1 k-point for the optics, 44 empty bands, spin-polarised): 22 s on 16 vCPUs (AMD EPYC).", "Together these used 45 vCPU-minutes."]}}